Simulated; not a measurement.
{"formula": "Cu6ZrWS8", "space_group": "F-43m", "property": "second-order optical susceptibility", "method": {"name": "r²SCAN perturbation theory to third order, for the electrons at low frequency with the ions held", "program": "The DFT code, with our own scripts for the figures over directions", "known_error": "In our tests on CdTe, ZnGeP₂, GaAs and ZnO, whose gaps in r²SCAN are under 1.5 eV, the largest entries were 1.2, 1.2, 1.35 and 3.2 times those measured with infrared light (ZnO's by Zu et al., arXiv:2304.14532), and a smaller entry was far rougher."}, "notes": ["The response has local fields but no excitons, and keeps r²SCAN's own gap, which is about 1.5 eV on its k-mesh, though a mesh can miss the band edges.", "d is half of χ⁽²⁾, in Voigt's notation with x, y and z along a, b and c. Symmetry, and Kleinman's at low frequency, gives the entries that aren't listed, and all change sign in the inverted crystal.", "A powder's d is Kurtz and Perry's root mean square over orientations, which ignores phase matching. The largest d is a size, without its sign.", "Miller's ratio is the powder's d over the cube of the mean linear susceptibility.", "Copper's filled 3d levels lie too high in r²SCAN, which often makes the gap far too narrow, so the electrons' response may be several times too large.", "A direction in square brackets is a lattice vector's.", "The values leave out spin–orbit coupling.", "The remaining notes are on the crystal's structure and ground state.", "r²SCAN puts Cu's and Ag's filled d levels too high, so such a compound's gap is typically 0.6 to 1.1 eV too narrow, and can close."], "structure": {"cell": {"a": 10.996}, "sites": [["Cu", "24f", 0.2539, 0, 0], ["Zr", "4a", 0, 0, 0], ["W", "4b", 0.5, 0.5, 0.5], ["S", "16e", 0.1258, 0.1258, 0.1258], ["S", "16e", 0.6185, 0.6185, 0.6185]], "relaxed_in": "r²SCAN", "starting_structure": "a calculated one, made by putting other elements into a structure from the Materials Project or the Crystallography Open Database and relaxing it with the learned potential PET-OMat"}, "values": {"powder_d_pm_per_V": 1.14, "largest_d_with_pump_and_harmonic_polarised_alike_pm_per_V": 1.56, "light_polarised_for_that_d": "along [111]", "d_pm_per_V": {"d14": 1.35}, "refractive_index": 2.479, "miller_ratio_pm_per_V": 0.008}, "ground_state": {"method": "r²SCAN", "program": "dft", "energy_above_hull_meV_per_atom": 32, "magnetic_order": "none"}, "run_times": {"this_property": ["r²SCAN DFPT Raman tensors and χ⁽²⁾ with their ground state (16 atoms, 3×3×3 k-mesh, further k-points of its own for the field's response): 73 s on 16 vCPUs (AMD EPYC)."]}}